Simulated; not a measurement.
{"formula": "C3HAg2N3O3", "space_group": "C2/c", "property": "band gap under pressure", "method": {"name": "r²SCAN+rVV10, from cells of slightly less and more volume with the shape and atoms relaxed, at 0 K", "program": "dft", "known_error": "In our tests of r²SCAN on nine mostly stiff crystals without moments, the gap's dE/d ln V was on average 1.0 eV from the measured one and its dE/dP 7 meV per GPa, though a soft crystal's error per GPa can be many times that."}, "notes": ["The remaining notes are on the crystal's structure and ground state.", "r²SCAN+rVV10 puts Cu's and Ag's filled d levels too high, so such a compound's gap is typically 0.6 to 1.1 eV too narrow, and can close."], "values": {"gap_slope_with_pressure_meV_per_GPa": -29.6, "gap_slope_with_log_volume_eV": 1.1, "least_direct_gap_slope_with_log_volume_eV": 1.09, "hydrostatic_bulk_modulus_GPa": 37.2}, "structure": {"cell": {"a": 12.666, "b": 12.972, "c": 6.404, "beta": 96.44}, "sites": [["Ag", "4a", 0, 0, 0], ["Ag", "4e", 0, 0.1807, 0.25], ["Ag", "8f", 0.0625, 0.4135, 0.5767], ["C", "8f", 0.1609, 0.1602, 0.6597], ["C", "8f", 0.1679, 0.3746, 0.1539], ["C", "8f", 0.2185, 0.0103, 0.2296], ["O", "8f", 0.083, 0.336, 0.0679], ["O", "8f", 0.0973, 0.2245, 0.5727], ["O", "8f", 0.199, 0.1043, 0.2126], ["N", "8f", 0.1423, 0.0581, 0.651], ["N", "8f", 0.1851, 0.4766, 0.1759], ["N", "8f", 0.246, 0.3078, 0.2323], ["H", "8f", 0.2318, 0.2296, 0.2235]], "relaxed_in": "r²SCAN+rVV10", "starting_structure": "a measured one from the Crystallography Open Database"}, "ground_state": {"method": "r²SCAN+rVV10", "program": "dft", "energy_above_hull_meV_per_atom": 67, "band_gap_eV": 2.71, "magnetic_order": "none"}, "notes_on_the_results": {"notes": ["With 2% less and more volume (steps of 0.02 in ln V), and the shape and atoms relaxed, the pressure changes by +0.81 and −0.68 GPa, which is a bulk modulus of 37.2 GPa. Each 1% of volume changes a by 0.34%, b by 0.16% and c by 0.58%, and the angles too.", "The r²SCAN+rVV10 gap changes by −22 meV when squeezed and by +22 meV when stretched, so dE/d ln V is 1.10 eV and dE/dP is −29.6 meV per GPa.", "The least direct gap changes by −21 meV when squeezed and by +22 meV when stretched, so its dE/d ln V is 1.09 eV and its dE/dP is −29.4 meV per GPa."]}, "run_times": {"this_property": ["r²SCAN+rVV10 relaxation in a fixed cell, 7 runs (48 atoms, 80 k-points): from 23 s (3 steps) to 1.8 min (7 steps) on 16 vCPUs, summing to 6.7 min.", "r²SCAN+rVV10 single point with band energies, 3 runs (48 atoms, 24 k-points, bands at 42 k-points): 22 to 47 s each on 16 vCPUs (Intel Xeon), summing to 1.8 min.", "Together these used 2.3 vCPU-hours."]}}